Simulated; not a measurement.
{"formula": "Sr2AcAlO5", "space_group": "I4/mcm", "property": "Bader charges", "method": {"name": "r²SCAN, with Bader's analysis of the density", "program": "our DFT code", "known_error": "In our tests on over 100 crystals, our DFT code's and VASP's mean charges of an element differed by 0.01 e in the median, and by about 0.3 e at most, in perchlorates, where our DFT code's match a calculation with all the electrons."}, "notes": ["Sites are numbered by element in the order of the structure's list, and are given only where an element's atoms differ by 0.05 e or more.", "A Bader charge is not an oxidation state: in a salt it's usually smaller, and in an alloy it also counts how the atoms share the space.", "Our own script averages the atoms' charges, and gives any maximum of the density on a bond between two like atoms of a non-metal or metalloid to those atoms.", "The values leave out spin–orbit coupling.", "The remaining notes are on the crystal's structure and ground state.", "The gap in r²SCAN is typically 20 to 30% too narrow, by our tests."], "values": {"mean_charges_e": {"Sr": 1.56, "Al": 2.53, "Ac": 2.27, "O": -1.58}, "charges_of_unlike_sites_e": {"O1": -1.49, "O2": -1.61}, "mean_basin_volumes_Å3": {"Sr": 15.4, "Al": 3.4, "Ac": 21.4, "O": 14.8}}, "structure": {"cell": {"a": 6.804, "c": 11.208}, "sites": [["Sr", "8h", 0.1733, 0.6733, 0], ["Al", "4b", 0, 0.5, 0.25], ["Ac", "4a", 0, 0, 0.25], ["O", "4c", 0, 0, 0], ["O", "16l", 0.1442, 0.6442, 0.3454]], "relaxed_in": "r²SCAN", "starting_structure": "a calculated one from the Alexandria database"}, "ground_state": {"method": "r²SCAN", "program": "our DFT code", "energy_above_hull_meV_per_atom": 6, "magnetic_order": "none"}, "run_times": {"this_property": ["Our DFT code, r²SCAN single point with Bader charges (18 atoms, 144 k-points): 27 s on 4 vCPUs (Intel Xeon)."]}}